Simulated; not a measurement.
{"formula": "TiVFe", "space_group": "Cmcm", "property": "relaxed structure and formation energy", "method": {"name": "r²SCAN", "program": "dft", "known_error": "On magnetic metals in our tests, it missed measured formation enthalpies by 0.08 eV per atom and volumes by 2% on average. Its competing phases and elements may have used any of our builds. Put on one zero, their energies agreed within 0.13 meV per atom in nine of ten, but about one magnetic run in fifty ended in another state."}, "notes": ["A learned potential took the relaxation's first steps, and DFT finished it. No distortion of lower symmetry was looked for, except any that an order of spins or orbitals brings, so the crystal may be unstable against one.", "The hull is built from a list of measured and predicted phases of these elements, in the same method. Most of those were relaxed by a learned potential and then loosely by DFT, which in a few left the potential's cell as it was.", "In our tests the cohesive energies of 22 transition metals missed by 0.4 eV per atom on average, and a compound carries its elements' errors in proportion.", "The states at the Fermi level are averaged over about 0.1 eV.", "The formation energy is relative to ω-Ti (lower in r²SCAN than its usual form), bcc V and ferromagnetic bcc Fe.", "r²SCAN puts the magnetic metals Cr, Fe and Co too low in energy beside many of their compounds, so one that has been made can seem unstable, most of all where that element is among its competing phases. In our tests, the formation energies of CoSb, Co₂P, Zr₂Co, HfCo₂, FeGe, FeSi and Cr₃Si lay about 0.1 to 0.2 eV per atom above measured ones, but those of Pt's alloys with Cr or Fe (CrPt₃, FePt, FePt₃ and Fe₃Pt) lay about as far below.", "r²SCAN can give a metal moments that are too large, or that the real one lacks, and can choose the wrong order."], "values": {"formation_energy_eV_per_atom": -0.079, "energy_above_hull_meV_per_atom": 74, "cohesive_energy_eV_per_atom": 4.75, "band_gap_eV": 0.0, "states_at_fermi_level_per_eV_per_atom": 0.59, "unenhanced_sommerfeld_coefficient_mJ_per_K2_per_mol_of_atoms": 1.39, "density_g_per_cm3": 6.4, "volume_Å3_per_atom": 13.37, "magnetic_order": "antiferromagnetic", "kind_of_order_is_decided_in_this_method": true, "net_moment_μB_per_formula_unit": 0.0, "dimensions_of_bonding": 3, "is_polar": false, "nearest_neighbours_Å": {"Ti–Fe": 2.53, "V–Fe": 2.55}, "neighbours": {"Ti": "5 Fe (2 at 2.53, 2 at 2.54 and 1 at 3.14 Å), 7 V (2 at 2.69, 1 at 2.89 and 4 at 2.96 Å) and 2 Ti at 2.71 Å", "V": "5 Fe (4 at 2.55 and 1 at 3.12 Å), 2 V at 2.67 Å and 7 Ti (2 at 2.69, 1 at 2.89 and 4 at 2.96 Å)", "Fe": "5 Ti (2 at 2.53, 2 at 2.54 and 1 at 3.14 Å), 5 V (4 at 2.55 and 1 at 3.12 Å) and 4 Fe at 2.96 Å"}, "lowest_mixture_of_other_formulas": [{"formula": "TiFe", "space_group": "Pm-3m", "share_of_atoms": 0.632, "formation_energy_eV_per_atom": -0.228, "structure_is_from": "the Materials Project"}, {"formula": "V17Fe", "space_group": "Cmmm", "share_of_atoms": 0.316, "formation_energy_eV_per_atom": -0.027, "structure_is_from": "our own calculations"}, {"formula": "TiV2", "space_group": "I4/mmm", "share_of_atoms": 0.053, "formation_energy_eV_per_atom": -0.016, "structure_is_from": "Alexandria"}], "energy_above_that_mixture_meV_per_atom": 74}, "structure": {"cell": {"a": 4.191, "b": 9.153, "c": 4.18}, "sites": [["Ti", "4c", 0, 0.094, 0.25], ["V", "4c", 0, 0.4094, 0.25], ["Fe", "4c", 0, 0.7505, 0.25]], "relaxed_in": "r²SCAN", "before_relaxation": {"source": "a calculated one from the Alexandria database", "space_group": "Cmcm", "cell": {"a": 4.142, "b": 9.199, "c": 4.131}, "sites": [["Ti", "4c", 0, 0.0947, 0.25], ["V", "4c", 0, 0.4114, 0.25], ["Fe", "4c", 0, 0.7511, 0.25]]}}, "notes_on_the_results": {"notes": ["Another structure of this formula, one built by analogy with a form of ZrVFe, in space group Amm2, lies 35 meV per atom below the crystal. That structure has a formation energy of −0.115 eV per atom and 13.7 Å³ per atom, and is listed with 12 atoms in its primitive cell. On its own mesh of k-points, that structure's gap is zero in r²SCAN."]}, "run_times": {"relaxation_and_ground_state": ["The learned potential PET-OMat, first guess at the structure, which DFT may not use (6 atoms): 11 s on 4 vCPUs (AMD EPYC).", "r²SCAN single point, 15 runs (6 atoms): from 9 s (120 k-points, spin-polarised) to 51 s (640 k-points, spin-polarised, light settings) on 4 vCPUs (AMD EPYC), summing to 6.1 min.", "r²SCAN single point, 20 runs (12 atoms, spin-polarised): from 9 s (300 k-points, light settings) to 32 s (378 k-points, light settings) on 16 vCPUs (AMD EPYC), summing to 5.2 min.", "r²SCAN relaxation, 6 runs: from 10 s (6 atoms, 1,152 k-points, 4 steps) to 31 s (12 atoms, 576 k-points, spin-polarised, 7 steps) on 16 vCPUs (AMD EPYC), summing to 2.2 min.", "r²SCAN relaxation (6 atoms, 504 k-points, 6 steps): 14 s on 4 vCPUs (AMD EPYC).", "r²SCAN single point, 4 runs (6 atoms, spin-polarised, light settings): from 40 s (504 k-points) to 3.6 min (640 k-points) on 4 vCPUs (AMD EPYC), summing to 7.3 min.", "r²SCAN relaxation, 2 runs (6 atoms, 504 k-points, spin-polarised, 7 steps): 2.6 to 2.9 min each on 16 vCPUs (AMD EPYC).", "r²SCAN single point with band energies (12 atoms, 576 k-points, bands at 246 k-points, spin-polarised): 28 s on 16 vCPUs (AMD EPYC).", "Together these used 4.5 vCPU-hours."]}}